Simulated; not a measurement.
{"formula": "C10H20Cl2CuN4O10", "space_group": "P-1", "property": "effective masses", "method": {"name": "r²SCAN+rVV10 without spin–orbit coupling or phonons, as the bare bands' conductivity masses, averaged over each edge's carriers at 300 K", "program": "The DFT code and BoltzTraP2 26.3.1"}, "notes": ["A carrier's mass is the harmonic mean over directions.", "The distance to the next band is the least at one k-point, among the states within 0.1 eV of the edge.", "A density-of-states mass is that of one band with both spins which would hold as many carriers.", "The moments are held in their order, which a real crystal may have lost at 300 K. Another order, even of nearly the same energy, can halve or double a heavy mass.", "Values are capped at 50 mₑ. A heavier mass is only rough, and the interpolation's noise can make it far too light.", "Coordinates of k are in the reciprocal axes of the conventional cell.", "The remaining notes are on the crystal's structure and ground state.", "r²SCAN binds monovalent Cu in oxides too weakly against divalent Cu and the metal, by about 0.1 eV for each Cu atom in our test against measurement. So it makes Cu₂O unstable against CuO and Cu, though the real one is stable.", "Without a U, the gap in r²SCAN+rVV10 of a compound with moments on an open d shell can be several times too narrow.", "r²SCAN+rVV10 can choose the wrong magnetic order, or give one to a crystal that really has none."], "caution": "Some of these results are doubtful; see the notes after them.", "values": {"electron_mass_mₑ": 22, "electron_masses_by_direction_mₑ": {"at 9° from [1−10]": 15, "at 13° from [110]": 18, "at 9° from the normal to the ab plane": "over 50"}, "electron_density_of_states_mass_mₑ": 6.5, "effective_density_of_conduction_states_at_300_K_per_cm3": 4.1e+20, "conduction_bottom_at": "zone-boundary point k = (0, 0.5, 0)", "distance_to_the_next_conduction_band_of_its_spin_eV": 1.7, "distance_to_the_conduction_bottom_of_the_other_spin_eV": 1.75, "hole_mass_mₑ": 19, "hole_masses_by_direction_mₑ": {"at 23° from [110]": 10, "at 19° from [1−11]": 20, "at 20° from the normal to the ab plane": "over 50"}, "hole_density_of_states_mass_mₑ": 8.7, "effective_density_of_valence_states_at_300_K_per_cm3": 6.5e+20, "valence_top_at": "zone-boundary point k = (0.5, 0, −0.5)", "distance_to_the_next_valence_band_of_its_spin_eV": 0.01, "distance_to_the_valence_top_of_the_other_spin_eV": 0.04}, "structure": {"cell": {"a": 6.734, "b": 8.092, "c": 8.85, "alpha": 102.72, "beta": 110.32, "gamma": 97.95}, "sites": [["N", "2i", 0.0452, 0.2134, 0.934], ["N", "2i", 0.0984, 0.6702, 0.2915], ["H", "2i", 0.1125, 0.294, 0.4356], ["H", "2i", 0.1721, 0.8027, 0.8453], ["H", "2i", 0.1966, 0.1244, 0.4126], ["H", "2i", 0.228, 0.5878, 0.5026], ["H", "2i", 0.2776, 1.0011, 0.8632], ["H", "2i", 0.2653, 0.8175, 0.5426], ["H", "2i", 0.3053, 0.1678, 0.686], ["H", "2i", 0.3546, 0.6115, 1.0135], ["H", "2i", 0.4258, 0.7086, 0.4508], ["H", "2i", 0.5074, 0.0932, 0.7585], ["Cu", "1a", 0, 0, 0], ["C", "2i", 0.0633, 0.4837, 0.7875], ["C", "2i", 0.108, 0.804, 0.2198], ["C", "2i", 0.206, 0.3578, 0.0101], ["C", "2i", 0.2239, 0.4955, 0.9468], ["C", "2i", 0.2664, 0.6977, 0.4581], ["O", "2i", 0.0604, 0.6023, 0.7176], ["O", "2i", 0.1748, 0.214, 0.4949], ["O", "2i", 0.218, 0.9244, 0.9194], ["O", "2i", 0.2561, 0.9397, 0.2945], ["O", "2i", 0.3887, 0.1323, 0.7836], ["Cl", "2i", 0.3956, 0.3607, 0.2013]], "relaxed_in": "r²SCAN+rVV10", "starting_structure": "a measured one from the Crystallography Open Database"}, "ground_state": {"method": "r²SCAN+rVV10", "program": "dft", "energy_above_hull_meV_per_atom": 168, "magnetic_order": "ferromagnetic", "kind_of_order_is_decided_in_this_method": false}, "notes_on_the_results": {"notes": ["Electrons, whose edge lies at the zone-boundary point k = (0, 0.5, 0): 15.3 mₑ at 9° from [1−10], 18.2 at 13° from [110] and 71 at 9° from the normal to the ab plane, with a harmonic mean of 22.3. Their density-of-states mass, that of one band with both spins which would hold as many carriers as all their valleys do, is 6.47 mₑ. At the edge's own wavevector, the next band of its spin lies 1.80 eV higher. Among the states within 0.1 eV of the edge, that vertical distance falls to about 1.70 eV. The other spin's edge lies about 1.75 eV higher.", "Holes, whose edge lies at the zone-boundary point k = (0.5, 0, −0.5): 10.4 mₑ at 23° from [110], 20.2 at 19° from [1−11] and 86 at 20° from the normal to the ab plane, with a harmonic mean of 19.1. Their density-of-states mass, that of one band with both spins which would hold as many carriers as all their valleys do, is 8.72 mₑ. At the edge's own wavevector, the next band of its spin lies 0.18 eV lower. Among the states within 0.1 eV of the edge, that vertical distance falls to about 0.01 eV. The other spin's edge lies about 0.04 eV lower.", "HSE06 puts the valence top at zone-boundary point k = (0, 0.5, 0), so the holes' masses may differ from these.", "The gap of these bands, 1.97 eV, is well under HSE06's, 3.68, but HSE06 can overstate the gaps of such compounds, so either may be the nearer.", "The remaining notes are on the crystal's structure and ground state.", "Its volume ends 8% smaller than in the measured structure from which it began. The calculation leaves out thermal and zero-point expansion.", "The magnetic order is undecided, since the lowest states are too close to rank with confidence.", "The gap depends on the order: in r²SCAN+rVV10 and on the same k-points, another state, with opposed spins and no net moment, has a gap that is 0.08 eV wider."], "on_the_method": {"known_error": "We have no test on magnets or on crystals of molecules or on bands as narrow as its electrons' and holes', whose masses depend strongly on the functional, and whose real carriers often hop as small polarons."}}, "run_times": {"this_property": ["r²SCAN+rVV10 single point with band energies, 4 runs (47 atoms, 96 k-points, spin-polarised): from 60 s (bands at 71 k-points) to 2.2 min (bands at 320 k-points) on 16 vCPUs, summing to 5.6 min.", "BoltzTraP2, band interpolation and Boltzmann transport (47 atoms, 6 bands, 275 irreducible k-points): 3 s on 4 vCPUs (Intel Xeon).", "Together these used 90 vCPU-minutes."]}}